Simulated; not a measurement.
{"formula": "PN2H", "space_group": "P2/c", "property": "Bader charges", "method": {"name": "r²SCAN, with Bader's analysis of the density", "program": "our DFT code", "known_error": "In our tests on over 100 crystals, our DFT code's and VASP's mean charges of an element differed by 0.01 e in the median, and by about 0.3 e at most, in perchlorates, where our DFT code's match a calculation with all the electrons."}, "notes": ["Sites are numbered by element in the order of the structure's list, and are given only where an element's atoms differ by 0.05 e or more.", "A Bader charge is not an oxidation state: in a salt it's usually smaller, and in an alloy it also counts how the atoms share the space.", "Our own script averages the atoms' charges, and gives any maximum of the density on a bond between two like atoms of a non-metal or metalloid to those atoms.", "The remaining notes are on the crystal's structure and ground state.", "A real form can lie above another if it is made at high pressure or temperature. DFT can also misrank two forms, as r²SCAN puts rutile above anatase, and hcp Co above bcc.", "The gap in r²SCAN is typically 20 to 30% too narrow, by our tests."], "structure": {"cell": {"a": 7.924, "b": 4.845, "c": 8.207, "beta": 108.64}, "sites": [["P", "4g", 0.182, 0.1884, 0.3824], ["P", "4g", 0.3177, 0.2934, 0.7679], ["N", "2e", 0, 0.2797, 0.25], ["N", "2f", 0.5, 0.8022, 0.25], ["N", "4g", 0.1654, 0.2832, 0.5726], ["N", "4g", 0.245, 0.1246, 0.8976], ["N", "4g", 0.3382, 0.3805, 0.3401], ["H", "4g", 0.0374, 0.3053, 0.5716], ["H", "4g", 0.46, 0.2909, 0.3677]], "relaxed_in": "r²SCAN", "starting_structure": "a calculated one from the Materials Project"}, "values": {"mean_charges_e": {"P": 3.69, "N": -2.08, "H": 0.47}, "charges_of_unlike_sites_e": {"N1": -2.23, "N2": -2.23, "N3": -1.95, "N4": -2.19, "N5": -1.95}, "mean_basin_volumes_Å3": {"P": 3.3, "N": 15.6, "H": 2.9}}, "ground_state": {"method": "r²SCAN", "program": "our DFT code", "energy_above_hull_meV_per_atom": 9, "magnetic_order": "none"}, "notes_on_the_results": {"notes": ["The remaining notes are on the crystal's structure and ground state.", "The crystal lies 9 meV per atom above another structure of this formula, one from the Materials Project in space group P2_12_12_1."]}, "run_times": {"this_property": ["Our DFT code, r²SCAN single point with Bader charges (32 atoms, 140 k-points): 27 s on 16 vCPUs (AMD EPYC)."]}}